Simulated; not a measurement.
{"formula": "SrIr2Si2", "space_group": "Fddd", "property": "electric field gradients and quadrupole couplings", "method": {"name": "r²SCAN", "program": "dft", "known_error": "These runs use's own PAW data, which differ from the ground state's."}, "notes": ["The gradients are for atoms at rest. Vzz is the tensor's principal value of largest size. A coupling is the size of eQVzz/h, for the isotope's tabulated quadrupole moment Q (Stone, IAEA, INDC(NDS)-0833, 2021).", "Spin–orbit coupling is left out, which can move the gradients at and beside Ir. In our tests it moved some heavy elements' by next to nothing, and Bi's in Bi₂Se₃ by over half."], "caution": "Some of these results are doubtful; see the notes after them.", "values": {"sites": {"Sr": {"Vzz_1e21_V_per_m2": 4.17, "asymmetry": 0.47, "isotope": "87Sr", "quadrupole_coupling_size_MHz": 30.8, "highest_NQR_line_MHz": 5.03}, "Ir": {"Vzz_1e21_V_per_m2": -8.1, "asymmetry": 0.43, "Vzz_axis": "along c", "isotope": "191Ir", "quadrupole_coupling_size_MHz": 160, "highest_NQR_line_MHz": 82.4}, "Si": {"Vzz_1e21_V_per_m2": 6.53, "asymmetry": 0.61}}}, "structure": {"origin_choice": 2, "cell": {"a": 6.062, "b": 10.094, "c": 12.6}, "sites": [["Sr", "8a", 0.125, 0.125, 0.125], ["Ir", "16g", 0.125, 0.125, 0.505], ["Si", "16f", 0.125, 0.4424, 0.125]], "relaxed_in": "r²SCAN", "starting_structure": "a calculated one from the Alexandria database"}, "ground_state": {"method": "r²SCAN", "program": "dft", "energy_above_hull_meV_per_atom": 10, "magnetic_order": "none"}, "notes_on_the_results": {"notes": ["By Löwdin's projections in the DFT code, Ir's d orbitals hold 8.12 electrons, and dxy + dx²−y² − (dxz + dyz)/2 − dz² is +0.11, with z along the axis of Vzz. These counts move charge from anions to cations, so they compare only between sites with like neighbours, and to about 0.03 electron. A positive imbalance makes Vzz more positive, but uneven p orbitals, which aren't counted, often outweigh it.", "The gradient at Ir is less sure than the known error says.", "At Sr and Si, a coarser mesh of k-points may change the gradient by up to a quarter, or by 0.04 × 10²¹ V/m² where it is small.", "The remaining notes are on the crystal's structure and ground state.", "The crystal lies 10 meV per atom above another structure of this formula, one built by analogy with a form of BaIr₂Si₂, in space group P2_1/c."]}, "run_times": {"this_property": ["r²SCAN single point with electric field gradients (10 atoms, 2,048 k-points): 1.7 min on 4 vCPUs (Intel Xeon).", "r²SCAN single point with electric field gradients on a coarser k-mesh as a check (10 atoms, 1,024 k-points): 44 s on 4 vCPUs (Intel Xeon).", "r²SCAN single point (10 atoms, 525 k-points): 30 s on 4 vCPUs (AMD EPYC).", "Together these used 12 vCPU-minutes."]}}